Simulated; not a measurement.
{"formula": "C4H8Br2CdO4Pb2", "space_group": "P-1", "property": "relaxed structure and formation energy", "method": {"name": "r²SCAN+rVV10", "program": "dft", "known_error": "On molecular and organic crystals with hydrogen in our tests, none with a Hubbard U, it put 14 formation energies 0.1 eV per atom below their measured enthalpies, and made volumes 5% too small, on average. Its competing phases and elements may have used any of our builds. Put on one zero, their energies agreed within 0.13 meV per atom in nine of ten, but about one magnetic run in fifty ended in another state."}, "notes": ["The values with spin–orbit coupling rest on a further run, with no atom moved. All the others leave it out. In our tests on four compounds of Pb, formation energies lay 0.12 eV per atom below measured enthalpies on average without the coupling, and 0.03 below with it.", "The hull is built from a list of measured and predicted phases of these elements, in the same method. Most of those were relaxed by a learned potential and then loosely by DFT, which in a few left the potential's cell as it was.", "Without spin–orbit coupling, which lowers free atoms of Tl, Pb, Bi and Po, the cohesive energy is too high.", "The formation energy leaves out zero-point energy, which matters with so much hydrogen.", "An organic compound can lie far above the hull and still keep, since its bonds change only over high barriers.", "The groups are judged by their atoms' distances, and leave out bonds to metals.", "A label such as Pb1 counts that element's sites, in the structure's order.", "Our list of phases has no other structure of this formula, so none was compared.", "The gap in r²SCAN+rVV10 is typically 20 to 30% too narrow, by our tests.", "With spin–orbit coupling a gap in r²SCAN+rVV10 is usually too narrow, so it needn't be nearer the real one than the gap without."], "structure": {"cell": {"a": 7.352, "b": 8.106, "c": 10.754, "alpha": 84.57, "beta": 89.44, "gamma": 64.19}, "sites": [["Pb", "2i", 0.0797, 0.1659, 0.3906], ["Pb", "2i", 0.246, 0.9262, 0.1018], ["Cd", "2i", 0.1765, 0.0447, 0.744], ["H", "2i", 0.1136, 0.3349, 0.9889], ["H", "2i", 0.1184, 0.573, 0.0989], ["H", "2i", 0.1582, 0.5479, 0.865], ["H", "2i", 0.2213, 0.6335, 0.4232], ["H", "2i", 0.288, 0.661, 0.9286], ["H", "2i", 0.4373, 0.6332, 0.3479], ["H", "2i", 0.4518, 0.6538, 0.5791], ["H", "2i", 0.4677, 0.8386, 0.4867], ["C", "2i", 0.023, 0.6833, 0.0282], ["C", "2i", 0.1362, 0.6725, 0.9076], ["C", "2i", 0.3017, 0.7182, 0.3967], ["C", "2i", 0.366, 0.7747, 0.5131], ["O", "2i", 0.0306, 0.8313, 0.8225], ["O", "2i", 0.0347, 0.1405, 0.9291], ["O", "2i", 0.1739, 0.876, 0.3172], ["O", "2i", 0.1922, 0.9038, 0.5682], ["Br", "2i", 0.173, 0.3619, 0.6566], ["Br", "2i", 0.4429, 0.1878, 0.1801]], "relaxed_in": "r²SCAN+rVV10", "before_relaxation": {"source": "a measured one from the Crystallography Open Database", "space_group": "P-1", "cell": {"a": 7.531, "b": 8.246, "c": 10.797, "alpha": 84.67, "beta": 89.27, "gamma": 63.92}, "sites": [["Pb", "2i", 0.0771, 0.1592, 0.3901], ["Pb", "2i", 0.2368, 0.9282, 0.1015], ["Cd", "2i", 0.1787, 0.044, 0.7442], ["H", "2i", 0.0965, 0.3292, 0.9848], ["H", "2i", 0.1061, 0.5923, 0.0902], ["H", "2i", 0.1399, 0.5697, 0.8682], ["H", "2i", 0.2245, 0.6514, 0.421], ["H", "2i", 0.2621, 0.66, 0.9241], ["H", "2i", 0.4109, 0.6501, 0.3537], ["H", "2i", 0.4239, 0.6684, 0.5728], ["H", "2i", 0.4501, 0.826, 0.4938], ["C", "2i", 0.0213, 0.6874, 0.0284], ["C", "2i", 0.1293, 0.6749, 0.907], ["C", "2i", 0.2945, 0.7237, 0.398], ["C", "2i", 0.3578, 0.7753, 0.5144], ["O", "2i", 0.0259, 0.8353, 0.8236], ["O", "2i", 0.0328, 0.1372, 0.9275], ["O", "2i", 0.17, 0.879, 0.3181], ["O", "2i", 0.1891, 0.9048, 0.5694], ["Br", "2i", 0.1778, 0.3538, 0.6547], ["Br", "2i", 0.4478, 0.1872, 0.1788]]}}, "values": {"formation_energy_eV_per_atom": -0.643, "energy_above_hull_meV_per_atom": 157, "cohesive_energy_eV_per_atom": 4.04, "band_gap_eV": 3.56, "gap_is_direct": false, "least_direct_gap_eV": 3.66, "density_g_per_cm3": 4.67, "volume_Å3_per_atom": 13.67, "magnetic_order": "none", "formation_energy_with_spin_orbit_eV_per_atom": -0.616, "band_gap_with_spin_orbit_eV": 3.35, "least_direct_gap_with_spin_orbit_eV": 3.43, "covalent_groups_of_non_metals_per_formula_unit": {"C2H4O2": 2}, "dimensions_of_bonding": 1, "is_polar": false, "nearest_neighbours_Å": {"H–C": 1.1, "C–O": 1.42, "Cd–O": 2.28, "Pb–O": 2.33, "Cd–Br": 2.64}, "neighbours": {"Pb1": "4 O at 2.33 to 2.57 Å, 3 Br (1 at 3.44, 1 at 3.54 and 1 at 3.61 Å) and 1 Cd at 3.45 Å [1 more O at 3.70 Å]", "Pb2": "4 O at 2.33 to 2.45 Å and 1 Br at 3.21 Å [1 more Br at 3.72 Å]", "Cd": "4 O (2 at 2.28, 1 at 2.45 and 1 at 2.49 Å) and 2 Br at 2.64 and 2.69 Å [CdO₄Br₂ octahedron, uneven bonds, angles 62 to 108°]", "H1, H2, H3, H4, H5, H6, H7 and H8": "1 C at 1.10 Å", "C1, C2, C3 and C4": "2 H at 1.10 Å (107 to 108° apart), 1 O at 1.42 Å and 1 C at 1.52 Å (O–C–C 109 to 111°)", "O1, O2, O3 and O4": "1 C at 1.42 Å, 2 Pb at 2.33 to 2.57 Å and 1 Cd at 2.28 to 2.49 Å", "Br1": "1 Cd at 2.64 Å and 1 Pb at 3.44 Å (Cd–Br–Pb 149°)", "Br2": "1 Cd at 2.69 Å and 2 Pb at 3.21 and 3.54 Å"}, "shortest_distances_of_other_pairs_Å": {"Pb–C": 3.11, "Pb–Cd": 3.43, "Pb–Pb": 3.73}, "lowest_mixture_of_other_formulas": [{"formula": "Pb(OH)Br", "space_group": "Pnma", "share_of_atoms": 0.381, "formation_energy_eV_per_atom": -1.195, "structure_is_from": "the Materials Project"}, {"formula": "CH4", "space_group": "I-43m", "share_of_atoms": 0.238, "formation_energy_eV_per_atom": -0.258, "structure_is_from": "the Materials Project"}, {"formula": "Cd(OH)2", "space_group": "Cm", "share_of_atoms": 0.238, "formation_energy_eV_per_atom": -1.19, "structure_is_from": "the Materials Project"}, {"formula": "C", "share_of_atoms": 0.143}], "energy_above_that_mixture_meV_per_atom": 157}, "measured": ["Measured at an unlisted temperature: a = 7.531 Å, b = 8.246 Å, c = 10.797 Å, α = 84.67°, β = 89.27° and γ = 63.92° (Xiao et al., Dalton Transactions, 2018; COD 7045731). The relaxed volume is 4.2% smaller. In the measured cell, the relaxed fractional coordinates put every atom but H within 0.07 Å of its measured place, and every H within 0.22 Å. A measured place of H is often rough, above all where it was found with X-rays, which hardly see H and put it too near the atom that it is bonded to.", "Measured: volume 14.27 Å³/atom (293 K, diffraction)."], "notes_on_the_results": {"notes": ["DFT reaches this structure both by itself and after a learned potential has taken the relaxation's first steps. No distortion of lower symmetry was looked for, except any that an order of spins or orbitals brings, so the crystal may be unstable against one.", "Through its 4 O and 3 Br, Pb1 shares faces with 1 Pb and 1 Cd, edges with 2 Pb and 1 Cd, and corners with 2 Cd. Through its 4 O and 1 Br, Pb2 shares faces with 1 Pb and 1 Cd, an edge with 1 Pb, and corners with 2 Cd. Through its 4 O and 2 Br, Cd shares faces with 2 Pb, an edge with 1 Pb, and corners with 4 Pb. That count leaves out C.", "The strongest bonds, judged by their lengths, form chains, and the shortest contact between those is H–H at 2.17 Å. Between atoms other than H it is Pb–Br at 3.21 Å.", "The formation energy is relative to fcc Pb, hcp Cd, H₂ molecules, graphite, O₂ molecules and solid Br₂.", "The relaxed crystal is itself among the listed phases, and the Materials Project or the COD lists a sample in its space group.", "No moments survive from a start with parallel spins.", "The band gap is indirect, from a point near k = (0.5, 0.34, −0.39) to the zone-boundary point k = (0.5, 0, −0.5). At their nearest, the two edges' k-points lie 0.29 Å⁻¹ apart. The least direct gap lies at a point near k = (0.41, 0.04, −0.38). Here k is in the reciprocal axes of the conventional cell."]}, "run_times": {"relaxation_and_ground_state": ["The learned potential PET-MAD, first guess at the structure, which DFT may not use (42 atoms): 21 s on 4 vCPUs (AMD EPYC).", "r²SCAN+rVV10 single point, 3 runs (42 atoms, 18 k-points): from 7 s to 17 s (spin-polarised) on 16 vCPUs (AMD EPYC), summing to 39 s.", "r²SCAN+rVV10 relaxation, 4 runs (42 atoms): from 16 s (12 k-points, 7 steps) to 35 s (18 k-points, 10 steps) on 16 vCPUs (AMD EPYC), summing to 98 s.", "r²SCAN+rVV10 single point with band energies, 4 runs (42 atoms, 18 k-points): from 12 s (bands at 15 k-points) to 28 s (bands at 89 k-points) on 16 vCPUs (AMD EPYC), summing to 77 s.", "r²SCAN+rVV10+SOC single point with band energies, 2 runs (42 atoms, 18 k-points): 28 s (bands at 15 k-points) and 33 s (with a search for the band edges over many further k-points) on 16 vCPUs (AMD EPYC).", "Together these used 75 vCPU-minutes."]}}